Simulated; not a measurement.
{"formula": "CdSiAs2", "space_group": "I-42d", "property": "the electronic and static permittivities, Born charges and optical vibrations at Γ", "method": {"name": "the dielectric response, starting from the crystal as relaxed in r²SCAN+D3", "program": "our DFT code", "run_in": "r²SCAN+D3", "as_run": ["Our DFT code calculated the response to a field and the vibrations at Γ by perturbation theory in r²SCAN+D3, for the relaxed crystal. The k-mesh may be coarse for the vibrations. It wasn't refined further, since a small error in their forces would change the static permittivity by under 4%."], "by_quantity": ["birefringence: r²SCAN+D3, of the electrons alone, at long wavelengths; in size", "refractive index: r²SCAN+D3, of the electrons alone, at long wavelengths"], "in_general": "Perturbation theory gives the electronic permittivity and, except in most magnets, the Born charges. Where it can't take the ground state's functional, another stands in. Harmonic vibrations give the ions' part. Against measurements, r²SCAN's electronic permittivity was typically 5% off (HSE06's 2%), at worst 31% high or 66% low, and the top frequency 3%. Across 120 crystals, r²SCAN's static permittivity was typically 4% off below 20, and 21% above. Our DFT code gives the electrons' response and force constants. A repeat uses VASP. Our own scripts take slopes where runs give only forces or Berry phases, impose symmetry and sum rules, find the modes, and apply Gonze and Lee's formulas.", "caveats": ["In our tests r²SCAN's ε∞ was 7% above measurement in GaAs, but 29% in Cu₂O, whose band edge has d states."]}, "caution": "Some of these results are doubtful; see the notes after them.", "structure": {"cell": {"a": 5.889, "c": 10.869}, "sites": [["Cd", "4a", 0, 0, 0], ["Si", "4b", 0, 0, 0.5], ["As", "8d", 0.2902, 0.25, 0.125]], "relaxed_in": "r²SCAN+D3", "starting_structure": "a calculated one from the Materials Project"}, "values": {"electronic_permittivity": 11.24, "static_permittivity": 13.6, "refractive_index": 3.352, "birefringence": 0.018, "lowest_optical_vibration_at_Γ_in_cm⁻¹": 50, "highest_vibration_at_Γ_without_the_longitudinal_shift_in_cm⁻¹": 393, "highest_vibration_at_Γ_with_the_longitudinal_shift_in_cm⁻¹": 407}, "notes_on_the_results": {"notes": ["Our DFT code calculated the response to a field and the vibrations at Γ by perturbation theory in r²SCAN+D3, for the relaxed crystal. The k-mesh may be coarse for the vibrations. It wasn't refined further, since a small error in their forces would change the static permittivity by under 4%.", "Electronic permittivity ε∞, with the ions held: 11.28 in the plane of a and b and 11.16 along c, with a mean of 11.24. Well below the gap and above the vibrations, the mean gives a refractive index of 3.352, and the birefringence is 0.018, with the lower index for a field along c. In r²SCAN+D3, whose gaps are usually too narrow, the least direct gap is only 1.20 eV, so the index and the figures that follow from it may be too large. In our tests r²SCAN's ε∞ was 7% above measurement in GaAs, but 29% in Cu₂O, whose band edge has d states.", "Born charges in e, as means over directions: Cd +2.13 (principal values +1.76, +2.31 and +2.31), Si +2.03, As −2.08 (principal values −2.30, −2.12 and −1.82).", "Static permittivity, with the ions free and the cell held: 13.8 in the plane of a and b and 13.2 along c, with a mean of 13.6. Of the 2.33 that the ions add to the mean, 0.53 comes from the vibration at 393 cm⁻¹ (kinetic energy 80% Si and 20% As), 0.43 from that at 116 cm⁻¹ (53% As, 31% Cd and 17% Si) and 0.43 from that at 182 cm⁻¹ (57% As and 34% Cd). The lowest vibration that adds 0.1 or more is at 83 cm⁻¹ (42% Cd, 40% As and 18% Si), and adds 0.13. The polar vibrations' mean frequency, weighted by what each adds and taken over inverse squares, is 167 cm⁻¹. That leaves out those under 83 cm⁻¹, which together add only 0.08.", "Optical vibrations at Γ, without the longitudinal shift, in cm⁻¹: 50* (×2), 77, 83*, 116* (×2), 182* (×2), 186, 198* (×2), 198, 204*, 217, 226, 375*, 376* (×2), 388, 393* (×2). Those marked * are infrared-active. The lowest one's kinetic energy is 63% Cd and 35% As, and the highest one's 80% Si and 20% As. With the field that a long polar wave brings, the highest frequency in any direction is 407 cm⁻¹."], "on_the_method": {"caveats": ["In r²SCAN+D3, whose gaps are usually too narrow, the least direct gap is only 1.20 eV, so the index and the figures that follow from it may be too large."]}}, "run_times": {"this_calculation": ["Our DFT code, r²SCAN+D3 DFPT Γ-point phonons, permittivity and Born charges with their ground state (8 atoms, 147 k-points, further k-points of its own for the field's response): 37 s on 16 vCPUs (AMD EPYC)."]}}